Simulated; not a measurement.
{"formula": "Rh6Zn5In", "space_group": "Immm", "property": "optical response and colour of a metal", "method": {"name": "r²SCAN", "program": "dft", "known_error": "In our tests on 21 metals, its reflectance near 633 nm missed the measured one by 4 percentage points in the median, but by 19 to 28 in copper, TiN and AuAl₂, and in an earlier test by 38 in VN."}, "notes": ["The spectrum is that of independent particles, without local fields or spin–orbit coupling. The free electrons' damping isn't calculated, but taken as 0.1 eV. The transitions between bands are smeared by 0.1 eV, and their lifetimes, which would smooth peaks and dips, are left out.", "A reflectance is a flat surface's at normal incidence, and the colour is that of its mirror reflection in daylight. They and ε are means over polarisations. The film is free-standing and has that mean ε, and the sunlight is AM1.5G. The sphere is far smaller than the wavelength, and a value for a range is a mean over photon energy. The dip is the lowest clear local minimum from 390 to 750 nm, and its place is only rough.", "The lowest plasmon is taken as the first energy at which ε₁ rises through zero with an ε₂ under 2, or under 5 if that zero is sharp. The strongest peak of energy loss can lie far higher. Over 8 eV ε₁ often grazes zero, so the plasmon can be many eV wide, and another zero could have counted. Its energy hasn't been tested against measurement."], "structure": {"cell": {"a": 4.277, "b": 6.057, "c": 12.816}, "sites": [["Rh", "4g", 0, 0.238, 0], ["Rh", "8l", 0, 0.2561, 0.3297], ["Zn", "2b", 0, 0.5, 0.5], ["Zn", "4i", 0, 0, 0.1681], ["Zn", "4j", 0.5, 0, 0.335], ["In", "2c", 0.5, 0.5, 0]], "relaxed_in": "r²SCAN", "starting_structure": "a calculated one from the Alexandria database"}, "values": {"unscreened_plasma_energy_of_free_electrons_eV": 6.24, "least_unscreened_plasma_energy_over_polarisations_eV": 6.05, "polarisation_of_plasmon_and_onset": "none, as they are those of the mean ε", "lowest_plasmon_eV": 18.72, "interband_onset_eV": null, "reflectance_percent": {"450 nm": 51, "550 nm": 51, "633 nm": 47, "650 nm": 48}, "permittivity_at_633_nm": {"ε1": 0.34, "ε2": 14}, "dip_in_reflectance": {"wavelength_nm": 630, "reflectance_percent": 47}, "interband_ε2": {"0.5 eV": 28, "0.75 eV": 16, "1 eV": 14, "1.25 eV": 11, "1.5 eV": 9.7, "2 eV": 14, "3 eV": 11, "5 eV": 4.0}, "colour_CIELAB": {"L*": 76, "a*": -3, "b*": -1, "C*": 3}, "sunlight_absorbed_by_an_opaque_piece_percent": 38, "daylight_through_a_10_nm_film_percent": 28, "width_of_hyperbolic_range_eV": 0.0, "absorption_of_a_small_sphere_in_water_um2_per_um3": {"400 to 700 nm": 19, "700 to 1350 nm": 8.1}, "mean_interband_ε2_from_800_to_2500_nm": 14}, "ground_state": {"method": "r²SCAN", "program": "dft", "energy_above_hull_meV_per_atom": 4, "magnetic_order": "none"}, "notes_on_the_results": {"notes": ["The free electrons' plasma energy is 6.24 eV (6.4 along a, 6.2 along b and 6.1 along c). The mean ε₁ first rises through zero at 1.91 eV, but with an ε₂ of 14 that is too damped to count as a plasmon. The lowest zero that is sharp, or has little loss, is the plasmon at 18.72 eV.", "Up to 8 eV, the mean ε₂ of the transitions between bands has local peaks of 16 at 2.2 eV and 9.1 at 5.6 eV. It is already over 1 at 0.3 eV, the lowest energy that is looked at, so no onset is given. A clear window, in which it stays under 1 just above the plasmon, is looked for only where the plasmon lies under 5 eV.", "Between 0.5 and 5 eV, a small sphere of it in water absorbs with its most prominent peak at 4.28 eV, where its cross-section for each volume is 73 μm² per μm³ and ε is −1.2 + 5.0i for the polarisation that absorbs most. The sphere's plasmon needs ε₁ near −3.5 and a small ε₂.", "From 6.37 eV to 6.53 eV, ε₁ is negative for one polarisation and positive for another, and that is the widest of several such stretches. But to count as hyperbolic it has to be larger in size than ε₂ in both, and no such range is 0.05 eV wide. Within that stretch it comes nearest at 6.44 eV, where ε is 0.49 + 5.3i along a, −0.12 + 5.3i along b and 0.46 + 5.3i along c."]}, "run_times": {"this_property": ["r²SCAN single point with independent-particle optics (12 atoms, 360 k-points, 180-point k-mesh for the optics, 172 bands, k·p interpolation between the k-points): 4.0 min on 4 vCPUs (AMD EPYC)."]}}